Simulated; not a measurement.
{"formula": "SrMn2O4", "space_group": "Pmmn", "property": "electric field gradients and quadrupole couplings", "method": {"name": "r²SCAN+U (U = 1.7 eV on Mn)", "program": "dft", "known_error": "In our tests on 74 crystals, none a known magnet or with a U, 83 quadrupole couplings lay typically 10% from the measured ones, but small ones can be far off, and in four salts with nearly degenerate d orbitals Fe's Mössbauer splittings were mostly 1.6 to 3 times too large."}, "notes": ["The gradients are for atoms at rest. Vzz is the tensor's principal value of largest size. A coupling is the size of eQVzz/h, for the isotope's tabulated quadrupole moment Q (Stone, IAEA, INDC(NDS)-0833, 2021). A site's number counts its element's sites in the structure's order.", "The gradients are those of the magnetic state, whose order, uneven filling of the orbitals or slight distortion can give a site a gradient or an asymmetry that the structure's symmetry forbids. Where it makes a site's atoms differ, the largest is given. An NQR line leaves out the hyperfine field of that order, which would split it.", "The remaining notes are on the crystal's structure and ground state.", "In our tests on oxides, the gap in r²SCAN with a U missed measured ones by 0.5 eV on average, and was about as often too wide as too narrow.", "r²SCAN+U can choose the wrong magnetic order, or give one to a crystal that really has none."], "caution": "Some of these results are doubtful; see the notes after them.", "values": {"sites": {"Sr1": {"Vzz_1e21_V_per_m2": -10.1, "asymmetry": 0.85, "isotope": "87Sr", "quadrupole_coupling_size_MHz": 74.6, "highest_NQR_line_MHz": 11.7}, "Sr2": {"Vzz_1e21_V_per_m2": -12.3, "asymmetry": 0.89, "isotope": "87Sr", "quadrupole_coupling_size_MHz": 91.0, "highest_NQR_line_MHz": 14.2}, "Mn1": {"Vzz_1e21_V_per_m2": 4.89, "asymmetry": 0.81, "Vzz_axis": "at 87° to its shortest bond (to O)", "isotope": "55Mn", "quadrupole_coupling_size_MHz": 39.0, "highest_NQR_line_MHz": 10.7}, "Mn2": {"Vzz_1e21_V_per_m2": 1.26, "asymmetry": 0.82, "Vzz_axis": "at 59° to its shortest bond (to O)", "isotope": "55Mn", "quadrupole_coupling_size_MHz": 10.1, "highest_NQR_line_MHz": 2.74}, "O1": {"Vzz_1e21_V_per_m2": -2.16, "asymmetry": 0.7, "isotope": "17O", "quadrupole_coupling_size_MHz": 1.34, "highest_NQR_line_MHz": 0.372}, "O2": {"Vzz_1e21_V_per_m2": 2.41, "asymmetry": 0.9, "isotope": "17O", "quadrupole_coupling_size_MHz": 1.49, "highest_NQR_line_MHz": 0.401}, "O3": {"Vzz_1e21_V_per_m2": -3.29, "asymmetry": 0.42, "isotope": "17O", "quadrupole_coupling_size_MHz": 2.04, "highest_NQR_line_MHz": 0.592}}}, "structure": {"origin_choice": 2, "cell": {"a": 5.649, "b": 11.562, "c": 5.702}, "sites": [["Sr", "2a", 0.25, 0.25, 0.1733], ["Sr", "2b", 0.25, 0.75, 0.3928], ["Mn", "4c", 0, 0, 0], ["Mn", "4e", 0.25, 0.0099, 0.5227], ["O", "4e", 0.25, 0.0941, 0.8715], ["O", "4e", 0.25, 0.5905, 0.1235], ["O", "8g", 0.0012, 0.5983, 0.6166]], "relaxed_in": "r²SCAN+U (U = 1.7 eV on Mn)", "starting_structure": "a guess, made by putting other elements into another crystal's structure, and relaxing or resizing it with learned potentials"}, "ground_state": {"method": "r²SCAN+U", "program": "dft", "energy_above_hull_meV_per_atom": 9, "magnetic_order": "antiferromagnetic"}, "notes_on_the_results": {"notes": ["By Löwdin's projections, Mn1's d orbitals hold 5.08 electrons, and dxy + dx²−y² − (dxz + dyz)/2 − dz² is −0.33, with z along the axis of Vzz; Mn2's d orbitals hold 5.07 electrons, and dxy + dx²−y² − (dxz + dyz)/2 − dz² is +0.12, with z along the axis of Vzz. These counts move charge from anions to cations, so they compare only between sites with like neighbours, and to about 0.03 electron. A positive imbalance makes Vzz more positive, but uneven p orbitals, which aren't counted, often outweigh it.", "Where the asymmetry is near 1, Vzz's sign and axis say little.", "The remaining notes are on the crystal's structure and ground state.", "In its magnetic order, a distortion shifts atoms by up to 0.09 Å, which is averaged out in the structure that is given.", "The electrons with a U may settle in several states, and this is the lowest that a search found in this cell."]}, "run_times": {"this_property": ["r²SCAN+U single point with electric field gradients (28 atoms, 120 k-points, spin-polarised): 1.9 min on 16 vCPUs (Intel Xeon).", "r²SCAN+U single point (28 atoms, 120 k-points, spin-polarised): 91 s on 16 vCPUs (AMD EPYC).", "Together these used 55 vCPU-minutes."]}}